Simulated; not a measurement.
{"material": "amorphous SiO₂/largely crystalline HfO₂ with an oxide layer of 50% Nb and 50% Tm, at 10.9×10¹⁴ cations/cm²", "family": "thinner and thicker dipole layers between amorphous silica and largely crystalline hafnia", "design": {"dopant": "Nb", "codopant": "Tm", "share": 50, "cations": 12}, "added_cations_1e14_per_cm2": {"Nb": 5.44, "Tm": 5.44}, "method": "Learned potentials made this structure. NEP89 quenched the two films, and PET-MAD relaxed them, and then, with every mass set to 25 u, melted the middle of the stack at 5000 K, held it at 3200 K for 4.5 ps, cooled it to 1400 K in 9 ps and then to 100 K, and relaxed it. r²SCAN in our DFT code at 500 eV (PAW, Γ point, dipole correction) then relaxed it for up to 12 steps, towards 0.12 eV/Å. Atoms tagged 0 stayed where the potentials put them, and those tagged 2 moved as one body. The undoped stacks' and crystalline oxides' values were calculated beforehand in our DFT code, with the same PAW files. A threshold shift is the vacuum step of a blank, which is the same stack with a layer of HfO₂, less this stack's. The learned potential is poor for open 4f shells, so it melted Lu in place of Tm, and only the DFT relaxation tells the two apart. There Tm is trivalent, with its 4f electrons held in the core, so their levels are left out of the gap. The blank's layer has as many cations as this one. What HSE06 adds to the blank is taken from a blank with eight. No cell was tested for whether bonds still join the silica to the hafnia.", "check_against_measurements": "At this dose the method failed its check. With La, Al and Y, mean shifts from the blank were 0.37 V off, where predicting no shift gives 0.29, though the three came out in the measured order. From the stack with no layer, which wasn't the check's zero, they were 0.20 V off. The measured values were interpolated or scaled from other doses, and the other elements and quantities are unchecked at this one. No measured shift was compared for Nb. No measured shift was compared for Tm.", "limits": "There is no silicon channel, gate metal or fixed charge, and the layer was put at the interface by hand. The potentials have no explicit long-range electrostatics. PET-MAD's energies favour large dipoles more than r²SCAN's do, so it probably exaggerates differences between layers. The slab's free faces can set its gap. The melt's height is fixed by an assumed volume for each oxide, which the added thickness mostly repeats.", "note": "This is one small glass. Its step scatters from glass to glass by 0.6 to 1.2 V, depending on the layer, so only the mean of many is a prediction. A state's shares are as our DFT code divides it among the atoms, and another division would give other shares.", "caution": "Some of these results are doubtful; see the notes after them.", "zero_of_the_shifts": "The blank only adds HfO₂ to HfO₂, which should shift nothing, yet its vacuum step lies 0.41 ± 0.05 V from that of the stack with no layer, for an unknown cause. So the zero of these shifts is unsure by about that much, and those from the blank were mostly more negative than the measured ones. This layer's mean shift is negative from the blank and positive from the stack with no layer, so the calculation doesn't show which way it moves a threshold.", "threshold_shift_of_all_cells_V": {"mean": -0.107, "standard_error": 0.078, "cells": 128, "mean_from_the_stack_with_no_layer": 0.303}, "r2SCAN": {"vacuum_step_hafnia_less_silica_eV": -1.434, "slab_gap_eV": 3.277, "highest_filled_state_shares": {"O": 0.95, "Si": 0.0, "Hf": 0.04, "Tm": 0.01, "Nb": 0.0}, "lowest_empty_state_shares": {"O": 0.32, "Si": 0.01, "Hf": 0.0, "Tm": 0.01, "Nb": 0.65}, "threshold_shift_V": -0.003, "largest_force_left_eV_per_angstrom": 0.097, "dopants": {"Nb": {"effective_coordination_number": 4.44, "oxygen_bond_angstrom": 1.911, "share_of_its_oxygens_on_Si": 0.19, "share_of_its_oxygens_on_Hf": 0.42}, "Tm": {"effective_coordination_number": 5.35, "oxygen_bond_angstrom": 2.23, "share_of_its_oxygens_on_Si": 0.32, "share_of_its_oxygens_on_Hf": 0.42}}, "Si_O_Si_bridges": 42, "oxygens_on_one_Si": 12, "O_O_bonds": 0}, "structure_from_the_learned_potentials": {"cell_angstrom": [10.5, 10.5, 31.0], "elements": "O O O O Si O Si O O O O O Si O O Si Si Si O Si Si O O O Si O Si O O Si O O O Si O O O O O Si Si O O Si O O O O O Si Si O O O O O O Si Si O Si O O O Si Si O O Si O O Si O Hf Hf O O O O O O O O O O O O Hf O O Hf Hf O O O Hf Hf O O Hf O Hf Hf O Hf Hf Hf Hf O O Hf O Hf O O O O O O O O O O Hf O O O O Hf Hf Hf Hf O O O O Hf O Hf O O Hf O O O O Tm O O O O O O O O Nb O Tm O O Nb Nb Nb O O Tm Tm O Tm O O O O O O Nb O O Tm Nb", "tags": "010011110010000101000110111100010010000011101100100010111111000110101101212112222211122112221222111211121121112222121111211121222112122222212111111111111111111111111111111111111111", "positions_angstrom": [[7.958, 3.794, 7.698], [6.217, 8.612, 10.11], [5.118, 6.359, 5.398], [9.864, 5.05, 6.147], [2.877, 9.715, 9.577], [1.173, 2.964, 10.082], [4.345, 3.62, 10.346], [8.732, 5.094, 12.091], [9.252, 0.925, 7.849], [0.346, 1.408, 5.716], [5.897, 3.622, 9.749], [6.62, 9.999, 7.712], [1.799, 3.466, 8.66], [5.679, 4.941, 7.487], [5.818, 0.955, 5.539], [3.361, 7.963, 12.173], [1.825, 1.175, 6.394], [8.313, 6.617, 11.852], [1.164, 7.209, 6.605], [4.845, 2.131, 6.09], [5.746, 4.946, 5.854], [1.893, 5.92, 15.543], [4.862, 8.728, 12.613], [1.703, 10.051, 6.399], [2.086, 1.791, 10.794], [4.363, 4.591, 11.653], [9.141, 3.708, 12.772], [3.753, 4.143, 16.563], [5.318, 7.782, 7.728], [0.31, 5.913, 7.179], [3.46, 8.271, 6.053], [3.646, 2.261, 10.989], [8.858, 8.914, 8.878], [5.643, 9.071, 8.661], [4.176, 7.139, 10.963], [2.117, 8.838, 8.478], [7.311, 4.863, 5.389], [4.976, 3.59, 5.338], [1.847, 2.175, 7.682], [2.095, 8.552, 6.88], [9.537, 7.543, 9.432], [0.281, 3.658, 13.04], [7.768, 0.62, 10.162], [9.296, 1.217, 6.22], [8.449, 3.59, 14.182], [3.324, 3.956, 9.113], [4.357, 10.012, 8.979], [9.771, 6.56, 8.204], [0.311, 7.843, 10.328], [6.4, 3.652, 8.171], [5.002, 7.804, 6.128], [8.697, 2.614, 5.644], [2.699, 9.135, 11.098], [8.28, 0.032, 5.67], [10.051, 0.232, 10.423], [8.932, 10.426, 12.706], [10.379, 1.481, 14.741], [8.939, 0.003, 9.15], [5.618, 7.8, 11.37], [4.168, 6.559, 13.508], [6.719, 10.214, 6.075], [3.318, 1.574, 5.816], [5.481, 2.404, 7.6], [8.839, 2.449, 11.767], [8.835, 0.89, 11.412], [8.514, 4.124, 6.201], [2.107, 0.6, 9.718], [6.064, 8.851, 5.45], [2.584, 4.445, 15.509], [8.388, 6.809, 10.265], [1.253, 4.799, 7.911], [4.354, 4.908, 13.239], [6.24, 2.431, 23.839], [8.803, 9.433, 21.576], [7.704, 2.428, 25.231], [2.217, 0.943, 21.641], [10.038, 4.28, 21.988], [0.986, 5.931, 23.842], [0.987, 9.436, 23.838], [0.989, 2.434, 23.848], [8.962, 9.444, 23.641], [3.75, 7.685, 25.598], [9.763, 9.733, 19.52], [7.492, 4.357, 21.725], [1.421, 7.92, 17.438], [6.557, 4.177, 25.661], [3.714, 9.445, 23.642], [6.222, 7.708, 20.132], [6.775, 4.512, 18.223], [3.749, 4.183, 25.608], [5.126, 7.679, 24.132], [7.709, 5.928, 25.23], [4.156, 3.773, 19.68], [1.312, 7.684, 25.65], [8.965, 2.432, 23.649], [5.12, 0.681, 24.131], [3.238, 5.723, 21.45], [7.459, 6.063, 19.877], [7.575, 0.637, 21.798], [10.371, 0.684, 24.133], [4.878, 9.181, 20.424], [6.02, 4.405, 20.194], [3.242, 9.594, 21.502], [6.562, 7.679, 25.657], [0.739, 0.765, 20.26], [6.048, 0.55, 20.316], [7.709, 9.433, 25.227], [3.604, 2.466, 21.363], [6.838, 0.372, 18.335], [1.79, 9.486, 20.072], [2.459, 5.931, 25.227], [6.236, 9.43, 23.842], [2.457, 2.432, 25.236], [8.996, 4.183, 25.605], [2.147, 3.93, 21.629], [1.305, 0.681, 25.66], [4.82, 0.754, 22.041], [6.723, 2.477, 20.291], [2.884, 7.66, 21.813], [0.179, 8.603, 14.944], [8.996, 0.681, 25.606], [10.061, 7.745, 21.819], [4.801, 4.122, 22.031], [8.723, 6.018, 21.577], [6.554, 0.681, 25.656], [9.796, 2.372, 20.23], [3.747, 0.684, 25.604], [1.308, 4.185, 25.662], [10.374, 7.684, 24.129], [8.39, 2.515, 21.611], [6.705, 0.81, 16.488], [10.373, 4.181, 24.136], [2.853, 1.166, 14.415], [8.964, 5.934, 23.645], [9.001, 7.685, 25.598], [3.716, 5.929, 23.645], [2.458, 9.436, 25.226], [3.714, 2.436, 23.65], [5.121, 4.178, 24.136], [5.499, 9.863, 15.482], [6.238, 5.927, 23.846], [0.631, 4.115, 20.226], [1.669, 2.444, 19.391], [4.914, 6.241, 20.463], [1.424, 1.291, 12.194], [7.442, 9.389, 20.057], [6.208, 4.481, 16.029], [5.289, 6.595, 16.028], [6.743, 8.027, 18.155], [4.838, 1.611, 16.529], [2.566, 0.528, 17.2], [8.305, 9.892, 16.41], [1.337, 3.38, 15.671], [5.609, 4.4, 14.055], [1.873, 5.832, 19.931], [1.648, 7.78, 15.665], [8.295, 5.359, 16.322], [3.43, 2.496, 18.11], [10.17, 0.452, 21.973], [4.256, 1.272, 19.675], [8.521, 5.484, 18.174], [3.629, 0.25, 15.797], [5.244, 7.864, 14.794], [2.023, 7.926, 13.071], [7.394, 7.68, 21.839], [0.47, 9.01, 11.947], [9.455, 3.37, 15.97], [9.265, 7.484, 18.083], [0.728, 7.655, 19.521], [6.702, 6.862, 12.078], [7.007, 7.933, 14.482], [9.866, 5.795, 19.892], [9.218, 7.695, 12.676], [7.519, 2.55, 16.344], [9.798, 4.127, 18.069], [1.228, 2.257, 13.918], [3.003, 4.17, 13.924], [3.297, 8.769, 15.4], [8.736, 9.072, 14.332], [8.256, 9.112, 18.198]]}, "structure_after_r2SCAN": {"cell_angstrom": [10.5, 10.5, 31.0], "elements": "O O O O Si O Si O O O O O Si O O Si Si Si O Si Si O O O Si O Si O O Si O O O Si O O O O O Si Si O O Si O O O O O Si Si O O O O O O Si Si O Si O O O Si Si O O Si O O Si O Hf Hf O O O O O O O O O O O O Hf O O Hf Hf O O O Hf Hf O O Hf O Hf Hf O Hf Hf Hf Hf O O Hf O Hf O O O O O O O O O O Hf O O O O Hf Hf Hf Hf O O O O Hf O Hf O O Hf O O O O Tm O O O O O O O O Nb O Tm O O Nb Nb Nb O O Tm Tm O Tm O O O O O O Nb O O Tm Nb", "tags": "010011110010000101000110111100010010000011101100100010111111000110101101212112222211122112221222111211121121112222121111211121222112122222212111111111111111111111111111111111111111", "positions_angstrom": [[7.958, 3.794, 7.698], [6.202, 8.596, 10.111], [5.118, 6.359, 5.398], [9.864, 5.05, 6.147], [2.876, 9.712, 9.574], [1.179, 2.956, 10.08], [4.341, 3.585, 10.32], [8.793, 5.065, 11.952], [9.252, 0.925, 7.849], [0.346, 1.408, 5.716], [5.898, 3.61, 9.747], [6.62, 9.999, 7.712], [1.799, 3.466, 8.66], [5.679, 4.941, 7.487], [5.818, 0.955, 5.539], [3.35, 7.924, 12.117], [1.825, 1.175, 6.394], [8.286, 6.574, 11.801], [1.164, 7.209, 6.605], [4.845, 2.131, 6.09], [5.746, 4.946, 5.854], [1.825, 5.895, 15.496], [4.849, 8.652, 12.59], [1.703, 10.051, 6.399], [2.082, 1.765, 10.773], [4.301, 4.559, 11.617], [9.198, 3.717, 12.708], [3.691, 4.107, 16.516], [5.318, 7.782, 7.728], [0.31, 5.913, 7.179], [3.46, 8.271, 6.053], [3.648, 2.219, 10.953], [8.858, 8.914, 8.878], [5.643, 9.071, 8.661], [4.155, 7.094, 10.913], [2.117, 8.838, 8.478], [7.311, 4.863, 5.389], [4.976, 3.59, 5.338], [1.847, 2.175, 7.682], [2.095, 8.552, 6.88], [9.527, 7.542, 9.431], [0.341, 3.63, 12.927], [7.757, 0.613, 10.146], [9.296, 1.217, 6.22], [8.537, 3.723, 14.138], [3.328, 3.942, 9.092], [4.357, 10.012, 8.979], [9.771, 6.56, 8.204], [0.281, 7.837, 10.356], [6.4, 3.652, 8.171], [5.002, 7.804, 6.128], [8.697, 2.614, 5.644], [2.704, 9.126, 11.089], [8.28, 0.032, 5.67], [10.045, 0.226, 10.421], [8.895, 10.396, 12.681], [10.346, 1.489, 14.687], [8.939, 0.001, 9.148], [5.602, 7.736, 11.34], [4.155, 6.475, 13.48], [6.719, 10.214, 6.075], [3.318, 1.574, 5.816], [5.481, 2.404, 7.6], [8.829, 2.424, 11.771], [8.819, 0.873, 11.398], [8.514, 4.124, 6.201], [2.089, 0.586, 9.691], [6.064, 8.851, 5.45], [2.515, 4.424, 15.471], [8.342, 6.825, 10.222], [1.253, 4.799, 7.911], [4.308, 4.835, 13.204], [5.922, 2.327, 23.783], [8.518, 9.34, 21.532], [7.386, 2.324, 25.175], [1.937, 0.842, 21.586], [9.733, 4.169, 21.929], [0.669, 5.827, 23.786], [0.669, 9.331, 23.782], [0.672, 2.33, 23.792], [8.644, 9.34, 23.585], [3.433, 7.581, 25.542], [9.504, 9.638, 19.474], [7.194, 4.277, 21.667], [1.186, 7.886, 17.337], [6.239, 4.072, 25.605], [3.396, 9.341, 23.586], [5.939, 7.618, 20.061], [6.612, 4.335, 18.199], [3.431, 4.079, 25.552], [4.809, 7.575, 24.076], [7.391, 5.824, 25.174], [3.875, 3.698, 19.622], [0.994, 7.58, 25.595], [8.647, 2.328, 23.593], [4.803, 0.577, 24.075], [2.982, 5.603, 21.363], [7.194, 5.993, 19.798], [7.287, 0.535, 21.746], [10.053, 0.58, 24.077], [4.613, 9.104, 20.335], [5.759, 4.308, 20.131], [2.982, 9.498, 21.432], [6.244, 7.575, 25.601], [0.468, 0.662, 20.223], [5.787, 0.451, 20.258], [7.391, 9.328, 25.172], [3.321, 2.362, 21.293], [6.714, 0.342, 18.316], [1.52, 9.381, 20.025], [2.141, 5.827, 25.172], [5.918, 9.326, 23.786], [2.14, 2.328, 25.18], [8.679, 4.079, 25.549], [1.864, 3.825, 21.566], [0.987, 0.577, 25.604], [4.53, 0.648, 21.974], [6.44, 2.38, 20.262], [2.685, 7.553, 21.726], [0.159, 8.65, 14.762], [8.678, 0.576, 25.55], [9.763, 7.644, 21.766], [4.509, 4.019, 21.97], [8.422, 5.93, 21.53], [6.236, 0.577, 25.601], [9.512, 2.269, 20.179], [3.429, 0.58, 25.548], [0.99, 4.081, 25.606], [10.056, 7.58, 24.073], [8.1, 2.424, 21.559], [6.582, 0.745, 16.461], [10.055, 4.076, 24.081], [2.861, 1.16, 14.345], [8.646, 5.83, 23.589], [8.683, 7.581, 25.542], [3.398, 5.825, 23.589], [2.14, 9.332, 25.17], [3.396, 2.332, 23.594], [4.803, 4.073, 24.08], [5.406, 9.802, 15.457], [5.92, 5.823, 23.79], [0.354, 4.007, 20.176], [1.409, 2.328, 19.338], [4.66, 6.128, 20.382], [1.423, 1.241, 12.164], [7.179, 9.276, 20.005], [6.042, 4.345, 16.018], [5.207, 6.491, 16.001], [6.488, 7.986, 18.08], [4.716, 1.556, 16.539], [2.399, 0.457, 17.077], [8.162, 9.817, 16.378], [1.292, 3.348, 15.674], [5.544, 4.267, 14.006], [1.602, 5.73, 19.867], [1.55, 7.759, 15.593], [8.118, 5.283, 16.324], [3.178, 2.416, 18.04], [9.88, 0.354, 21.922], [3.999, 1.186, 19.6], [8.321, 5.379, 18.162], [3.551, 0.198, 15.74], [5.163, 7.774, 14.784], [2.03, 7.86, 13.031], [7.08, 7.58, 21.785], [0.447, 8.992, 11.998], [9.385, 3.291, 15.942], [9.03, 7.382, 18.076], [0.459, 7.556, 19.454], [6.668, 6.764, 12.031], [6.918, 7.847, 14.456], [9.597, 5.691, 19.865], [9.144, 7.656, 12.658], [7.431, 2.453, 16.189], [9.659, 4.053, 18.042], [1.221, 2.238, 13.873], [2.939, 4.125, 13.896], [3.213, 8.705, 15.398], [8.638, 9.032, 14.296], [8.023, 9.031, 18.163]]}, "notes_on_the_results": {"known_limit": "Where our DFT code holds a lanthanide's 4f shell in the core, it uses pslibrary's PAW files with an added f projector. That projector was set by agreement with VASP, so a repeat in VASP isn't wholly independent. "}, "run_times": ["melt and quench of 2 cells with the learned potential PET-MAD, 64 runs (180 atoms): 2,581 to 5,042 s each on 4 vCPUs (AMD EPYC, Intel Xeon).", "r²SCAN relaxation in our DFT code, 128 runs (180 atoms): 157 to 736 s each on 16 vCPUs (AMD EPYC, Intel Xeon).", "HSE06 single point in our DFT code, 4 runs (180 atoms): 952 to 1,019 s each on 16 vCPUs (AMD EPYC)."]}